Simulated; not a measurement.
{"formula": "AlVO4", "space_group": "Pnc2", "property": "electric field gradients and quadrupole couplings", "method": {"name": "r²SCAN", "program": "dft", "known_error": "In our tests on 74 crystals, 83 quadrupole couplings of various elements lay typically 10% from the measured ones, and within 25% four times in five, though small ones can be far off."}, "notes": ["The gradients are for atoms at rest. Vzz is the tensor's principal value of largest size. A coupling is the size of eQVzz/h, for the isotope's tabulated quadrupole moment Q (Stone, IAEA, INDC(NDS)-0833, 2021). A site's number counts its element's sites in the structure's order.", "The remaining notes are on the crystal's structure and ground state.", "In our tests on thirteen oxides of pentavalent V, the gap in r²SCAN was from 13% narrower than the measured one to 30% wider, and more often wider."], "caution": "Some of these results are doubtful; see the notes after them.", "values": {"sites": {"Al": {"Vzz_1e21_V_per_m2": -0.49, "asymmetry": 0.64, "Vzz_axis": "towards a neighbouring O", "isotope": "27Al", "quadrupole_coupling_size_MHz": 1.74, "highest_NQR_line_MHz": 0.488}, "V": {"Vzz_1e21_V_per_m2": 6.82, "asymmetry": 0.76, "isotope": "51V", "quadrupole_coupling_size_MHz": 8.58, "highest_NQR_line_MHz": 1.72}, "O1": {"Vzz_1e21_V_per_m2": -5.04, "asymmetry": 0.97, "isotope": "17O", "quadrupole_coupling_size_MHz": 3.12, "highest_NQR_line_MHz": 0.828}, "O2": {"Vzz_1e21_V_per_m2": 3.23, "asymmetry": 0.79, "isotope": "17O", "quadrupole_coupling_size_MHz": 2.0, "highest_NQR_line_MHz": 0.548}}}, "structure": {"cell": {"a": 4.669, "b": 4.343, "c": 5.448}, "sites": [["Al", "2a", 0, 0, 0], ["V", "2b", 0.5, 0, 0.3435], ["O", "4c", 0.178, 0.2236, 0.2689], ["O", "4c", 0.3316, 0.7368, 0.5299]], "relaxed_in": "r²SCAN", "starting_structure": "a guess, made by putting other elements into a known structure and scaling its cell"}, "ground_state": {"method": "r²SCAN", "program": "dft", "energy_above_hull_meV_per_atom": 60, "magnetic_order": "none"}, "notes_on_the_results": {"notes": ["By Löwdin's projections, Al's p orbital along the axis of Vzz holds 0.43 electrons, and the two across it 0.42 each on average. These counts move charge from anions to cations, so they compare only between sites with like neighbours, and to about 0.03 electron. In our tests an imbalance of under 0.2 electron followed the gradient poorly.", "Where the asymmetry is near 1, Vzz's sign and axis say little.", "The remaining notes are on the crystal's structure and ground state.", "The crystal lies 60 meV per atom above another structure of this formula, one from the Materials Project in space group P-1."]}, "run_times": {"this_property": ["r²SCAN single point with electric field gradients (12 atoms, 360 k-points): 16 s on 4 vCPUs (AMD EPYC).", "r²SCAN single point (12 atoms, 360 k-points): 22 s on 4 vCPUs (AMD EPYC).", "Together these used 2.5 vCPU-minutes."]}}